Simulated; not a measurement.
{"formula": "Y2MgRh2", "space_group": "Immm", "property": "relaxed structure and formation energy", "method": {"name": "r²SCAN", "program": "dft", "known_error": "On alloys and other crystals with few anions or none in our tests, it missed measured formation enthalpies by 0.05 eV per atom and volumes by 1.5% on average. Its competing phases and elements may have used one too. Put on one zero, their energies agreed within 0.13 meV per atom in nine of ten, but about one magnetic run in fifty ended in another state."}, "notes": ["A learned potential took the relaxation's first steps, and DFT finished it. No distortion of lower symmetry was looked for, except any that an order of spins or orbitals brings, so the crystal may be unstable against one.", "The hull is built from a list of measured and predicted phases of these elements, in the same method. Most of those were relaxed by a learned potential and then loosely by DFT, which in a few left the potential's cell as it was.", "In our tests the cohesive energies of 22 transition metals missed by 0.4 eV per atom on average, and a compound carries its elements' errors in proportion.", "The states at the Fermi level are averaged over about 0.1 eV.", "The formation energy is relative to hcp Y (ferromagnetic in r²SCAN, unlike the real metal; the moments lower it by about 40 meV per atom), hcp Mg and fcc Rh.", "Our list of phases has no other structure of this formula, so none was compared."], "structure": {"cell": {"a": 4.214, "b": 5.957, "c": 8.29}, "sites": [["Y", "4i", 0, 0, 0.2977], ["Mg", "2b", 0, 0.5, 0.5], ["Rh", "4g", 0, 0.2704, 0]], "relaxed_in": "r²SCAN", "before_relaxation": {"source": "a calculated one from the Alexandria database", "space_group": "Immm", "cell": {"a": 4.235, "b": 5.994, "c": 8.322}, "sites": [["Y", "4i", 0, 0, 0.2975], ["Mg", "2b", 0, 0.5, 0.5], ["Rh", "4g", 0, 0.2706, 0]]}}, "values": {"formation_energy_eV_per_atom": -0.747, "energy_above_hull_meV_per_atom": 2, "cohesive_energy_eV_per_atom": 4.91, "band_gap_eV": 0.0, "states_at_fermi_level_per_eV_per_atom": 0.52, "unenhanced_sommerfeld_coefficient_mJ_per_K2_per_mol_of_atoms": 1.22, "density_g_per_cm3": 6.51, "volume_Å3_per_atom": 20.81, "magnetic_order": "none", "dimensions_of_bonding": 3, "is_polar": false, "nearest_neighbours_Å": {"Mg–Rh": 2.65, "Y–Rh": 2.95}, "neighbours": {"Y": "6 Rh (2 at 2.95 and 4 at 3.02 Å), 4 Mg (2 at 3.24 and 2 at 3.42 Å) and 1 Y at 3.35 Å", "Mg": "4 Rh at 2.65 Å and 8 Y (4 at 3.24 and 4 at 3.42 Å) [distorted icosahedron]", "Rh": "2 Mg at 2.65 Å, 1 Rh at 2.74 Å and 6 Y (2 at 2.95 and 4 at 3.02 Å)"}, "lowest_mixture_of_other_formulas": [{"formula": "YMgRh", "space_group": "Pnma", "share_of_atoms": 0.6, "formation_energy_eV_per_atom": -0.664, "structure_is_by_analogy": true}, {"formula": "YRh", "space_group": "Pm-3m", "share_of_atoms": 0.4, "formation_energy_eV_per_atom": -0.874, "structure_is_from": "the Materials Project"}], "energy_above_that_mixture_meV_per_atom": 2}, "notes_on_the_results": {"notes": ["The relaxed crystal is itself among the listed phases, one from Alexandria.", "No lower state came from starting with parallel spins."]}, "run_times": {"relaxation_and_ground_state": ["The learned potential PET-MAD, first guess at the structure, which DFT may not use (5 atoms): 13 s on 4 vCPUs (AMD EPYC).", "r²SCAN single point, 5 runs (5 atoms): from 8 s (288 k-points, spin-polarised, light settings) to 18 s (864 k-points) on 4 vCPUs (AMD EPYC), summing to 56 s.", "r²SCAN relaxation (5 atoms, 500 k-points, 5 steps): 22 s on 4 vCPUs (AMD EPYC).", "r²SCAN single point with band energies (5 atoms, 576 k-points, bands at 331 k-points): 23 s on 4 vCPUs (AMD EPYC).", "Together these used 7.6 vCPU-minutes."]}}